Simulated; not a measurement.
{"what": "Decomposition of Al(CH3CH(CH2)CH3)Cl2 in the gas", "formula": "AlC4H9Cl2", "abbreviations": {"CH3CH(CH2)CH3": "isobutyl, bound by its CH2"}, "about": "The first step by which one uncharged molecule falls into two, in the gas, which competes with atomic layer deposition. Routes of several steps, chains of radicals, reactions between molecules and those on surfaces weren't searched, and any of them can be far faster. The molecule is a precursor, a co-reactant or a possible by-product of a cycle that deposits a conductor, and may never have been made. Formulas show which atoms are joined, and no multiple bonds.", "method": {"program": "The DFT code, in Gaussian basis sets, with all electrons and scalar relativity (X2C), but for the values that are marked as in plane waves.", "search": "The learned potential OrbMol-v2 searched each species' shapes, conformers and spins. It also ranked the breaking of every bond outside a ring, and the usual eliminations, in which an atom or group moves through a ring of up to six to another that then leaves. It sought the saddles of up to six with low products. DFT followed the loss of each ligand from a metal, and what the potential found likeliest of the rest. Retro-ene steps, those that break two bonds of a ring, and most within one alkyl group weren't searched.", "structures": "The lowest few forms of each low spin, and the saddles, were relaxed in PBE0-D3(BJ), which also gave the harmonic vibrations. That used x2c-TZVPPall on C and H, and the energies' basis on other atoms.", "energies": "Single points on those structures, each with a search for lower electronic states, in x2c-TZVPPall (quadruple zeta from K on) with added diffuse functions, and with no counterpoise correction. Open shells are unrestricted, and so is a singlet where that lowers it. Each species has the spin that is lowest in ωB97M-V, which is the main method, and a saddle has the molecule's. ωB97M(2) is a double hybrid, which can fail badly for a partly filled d shell.", "CCSD(T)": "On restricted Hartree–Fock orbitals, in x2c-TZVPPall, plus MP2's change on going to x2c-QZVPPall with added diffuse functions. Hf to Hg instead have cc-pwCVTZ-PP and cc-pwCVQZ-PP, with core potentials. The valence is correlated, with any shells just under it. It isn't extrapolated to a complete basis.", "plane_waves": "Four functionals that are used on metals' surfaces are shown for comparison, and enter no rate. They are PAW single points on the same structures and spins, with 10 Å or more between periodic images, and cutoffs centred on 510 or 570 eV. RPBE has no dispersion, and optB88-vdW is close kin to rev-vdW-DF2, so their agreement shows little.", "thermal_terms": "An ideal gas of rigid rotors with unscaled harmonic vibrations, in one conformer. The entropy of modes under about 100 cm⁻¹ is damped by Grimme's formula. All the methods share these terms, and the spin–orbit shift.", "charges_and_bond_orders": "Intrinsic charges come from the DFT code's own form of intrinsic atomic orbitals, and bond orders are Wiberg–Mayer indices in similar orbitals.", "rates": "A channel with a saddle has transition-state theory's rate, with no tunnelling. One without is a rough ceiling, as no path was calculated: the equilibrium constant, times the rate at which its products would rejoin at every collision of hard spheres 5 Å across. That ceiling and kT/h cap every channel. A barrier to rejoining, a change of spin or the need to line up can make the real rate lower by powers of ten. Each is then slowed to 100 Pa of N2 by Lindemann and Hinshelwood's formula, with strong collisions and harmonic states. They're forward rates alone, and an error of 10 kJ/mol changes one 8-fold at 300 °C. The shared entropies' error can be tenfold too, and isn't in the spread."}, "check_against_measurements": "A check on 9 measured activation energies (of β-hydride elimination from alkyls of B, Al and Ga, and of the decay of SiH4, Si2H6 and GeH4) missed its marks, as only 5 gave a saddle in PBE0. With ωB97M-V added for such saddles, 9 of the same cases give one, and ωB97M-V is off by a mean of 10 kJ/mol (6.3%), and most on Si2H6, whose saddle lies under its products. Its changes between like molecules are 83% off, and too few are clear for a verdict. On 36 measured main-group bond enthalpies (nearly all to H, halogens or alkyls, and none of them to Ga or In), ωB97M-V is off by a mean of 10 kJ/mol (3.1%), and passes the marks that were set beforehand. Against 5 measured rates of silanes' and aluminium alkyls' eliminations at high pressure, the rates were off by a mean factor of 18.1 in ωB97M-V, 19.8 in PBE0-D3(BJ) and 86.0 in r²SCAN-D4. As free-energy barriers, in ωB97M-V, 8 differences between them of over 0.2 eV (0.68 on average) were 29% off, and 100% had the right sign. So ωB97M-V missed our pass mark (tenfold, with differences under 50% off and 85% right in sign). No transition metal's rate was checked, nor the slowing at low pressure.", "searched": {"starts_of_the_molecule": 36, "channels_ranked_by_the_learned_potential": 14, "saddles_sought": 4, "saddles_that_it_found": 4}, "channels": [{"reaction": "Al(CH3CH(CH2)CH3)Cl2 → AlHCl2 + CH3C(CH2)CH3", "how": "H moves from C to Al through a ring of 4 atoms, and the bond between that Al and C breaks", "products_less_the_molecule": {"enthalpy_at_298_K_kJ_per_mol": {"ωB97M-V": 114.5, "PBE0-D3(BJ)": 123.9, "r²SCAN-D4": 115.3, "ωB97M(2)": 114.5, "CCSD(T)": 110.1}, "agreement": "They agree on its sign, and span 14 kJ/mol, or 12% of ωB97M-V's.", "the_same_in_plane_waves": {"rev-vdW-DF2": 102.4, "r²SCAN+rVV10": 116.9, "optB88-vdW": 101.1, "RPBE": 78.3}, "PBE0-D3(BJ)_entropy_at_298_K_and_1_bar_J_per_mol_K": 156}, "saddle": {"notes": "It's the lowest of 16 tries with the learned potential, refined in PBE0-D3(BJ). Only the potential's own saddle, which lies close by, was followed downhill to both sides.", "over_the_molecule": {"enthalpy_at_298_K_kJ_per_mol": {"ωB97M-V": 118.5, "PBE0-D3(BJ)": 111.4, "r²SCAN-D4": 99.8, "ωB97M(2)": 122.7, "CCSD(T)": 123.6}, "agreement": "They agree on its sign, and span 24 kJ/mol, or 20% of ωB97M-V's.", "the_same_in_plane_waves": {"rev-vdW-DF2": 100.4, "r²SCAN+rVV10": 98.5, "optB88-vdW": 100.5, "RPBE": 108.8}, "PBE0-D3(BJ)_entropy_at_298_K_and_1_bar_J_per_mol_K": -24}, "in_PBE0-D3(BJ)": {"imaginary_wavenumber_cm⁻¹": 652, "breaking": [{"bond": "C–H", "length_Å": 1.732, "PBE0_order": 0.27}, {"bond": "Al–C", "length_Å": 2.044, "PBE0_order": 0.48}], "forming": [{"bond": "Al–H", "length_Å": 1.654, "PBE0_order": 0.5}], "atoms_Å": "Al 0.000 0.000 0.000; C -1.730 0.242 1.061; H -1.817 1.284 1.352; H -2.551 -0.174 0.487; C -1.038 -0.629 1.942; H 0.502 -0.983 1.232; C -0.416 -0.061 3.178; H -1.217 0.055 3.916; H 0.016 0.922 2.995; H 0.346 -0.720 3.592; C -1.429 -2.073 1.984; H -0.648 -2.695 2.419; H -2.324 -2.144 2.610; H -1.682 -2.449 0.993; Cl 1.173 1.750 -0.027; Cl -0.286 -1.147 -1.744"}}, "forward_rate_at_300_°C": {"log10_per_s_in_100_Pa_of_N2": {"ωB97M-V": 1.2, "PBE0-D3(BJ)": 1.8, "r²SCAN-D4": 2.9, "ωB97M(2)": 0.8, "CCSD(T)": 0.7}, "in_ωB97M-V": {"at_high_pressure": {"log10_per_s": 1.2, "Arrhenius_energy_kJ_per_mol": 126, "log10_of_the_prefactor_per_s": 12.7}, "log10_of_the_share_of_10_Pa_of_this_reactant_that_this_step_alone_would_split_at_equilibrium": 0.0}}}, {"reaction": "Al(CH3CH(CH2)CH3)Cl2 → Al(CH3)Cl2 + CH3CHCH2", "how": "C moves from C to Al through a ring of 4 atoms, and the bond between that Al and C breaks", "products_less_the_molecule": {"enthalpy_at_298_K_kJ_per_mol": {"ωB97M-V": 80.0, "PBE0-D3(BJ)": 90.7, "r²SCAN-D4": 79.7, "ωB97M(2)": 82.1, "CCSD(T)": 77.6}, "agreement": "They agree on its sign, and span 13 kJ/mol, or 16% of ωB97M-V's.", "the_same_in_plane_waves": {"rev-vdW-DF2": 75.0, "r²SCAN+rVV10": 82.3, "optB88-vdW": 72.6, "RPBE": 40.4}, "PBE0-D3(BJ)_entropy_at_298_K_and_1_bar_J_per_mol_K": 182}, "saddle": {"notes": "It's the lowest of 16 tries with the learned potential, refined in PBE0-D3(BJ). Only the potential's own saddle, which lies close by, was followed downhill to both sides.", "over_the_molecule": {"enthalpy_at_298_K_kJ_per_mol": {"ωB97M-V": 148.2, "PBE0-D3(BJ)": 142.2, "r²SCAN-D4": 126.5, "ωB97M(2)": 154.5, "CCSD(T)": 153.3}, "agreement": "They agree on its sign, and span 28 kJ/mol, or 19% of ωB97M-V's.", "the_same_in_plane_waves": {"rev-vdW-DF2": 131.7, "r²SCAN+rVV10": 125.3, "optB88-vdW": 130.7, "RPBE": 136.3}, "PBE0-D3(BJ)_entropy_at_298_K_and_1_bar_J_per_mol_K": -16}, "in_PBE0-D3(BJ)": {"imaginary_wavenumber_cm⁻¹": 453, "breaking": [{"bond": "C–C", "length_Å": 2.154, "PBE0_order": 0.43}, {"bond": "Al–C", "length_Å": 1.987, "PBE0_order": 0.49}], "forming": [{"bond": "Al–C", "length_Å": 2.088, "PBE0_order": 0.4}], "atoms_Å": "Al 0.000 0.000 0.000; C -1.582 -1.126 -0.418; H -2.516 -0.617 -0.200; H -1.492 -1.534 -1.419; C -1.041 -1.929 0.645; H -0.458 -2.790 0.339; C 0.712 -1.128 1.607; H 0.325 -0.734 2.543; H 1.618 -0.551 1.342; H 1.066 -2.146 1.726; C -1.804 -2.091 1.915; H -1.225 -2.557 2.710; H -2.197 -1.135 2.264; H -2.660 -2.736 1.687; Cl -0.467 1.847 0.911; Cl 1.487 -0.060 -1.501"}}, "forward_rate_at_300_°C": {"log10_per_s_in_100_Pa_of_N2": {"ωB97M-V": -1.1, "PBE0-D3(BJ)": -0.5, "r²SCAN-D4": 0.9, "ωB97M(2)": -1.7, "CCSD(T)": -1.5}, "in_ωB97M-V": {"at_high_pressure": {"log10_per_s": -1.1, "Arrhenius_energy_kJ_per_mol": 156, "log10_of_the_prefactor_per_s": 13.2}, "log10_of_the_share_of_10_Pa_of_this_reactant_that_this_step_alone_would_split_at_equilibrium": 0.0}}}, {"reaction": "Al(CH3CH(CH2)CH3)Cl2 → Al(CH3CHCH2)Cl2 + CH3", "how": "a covalent bond breaks", "products_less_the_molecule": {"enthalpy_at_298_K_kJ_per_mol": {"ωB97M-V": 332.5, "PBE0-D3(BJ)": 316.2, "r²SCAN-D4": 290.9, "ωB97M(2)": 339.6, "CCSD(T)": 331.7}, "agreement": "They agree on its sign, and span 49 kJ/mol, or 15% of ωB97M-V's.", "the_same_in_plane_waves": {"rev-vdW-DF2": 313.6, "r²SCAN+rVV10": 291.7, "optB88-vdW": 308.1, "RPBE": 279.3}, "PBE0-D3(BJ)_entropy_at_298_K_and_1_bar_J_per_mol_K": 167}, "ceiling_on_the_forward_rate_at_300_°C": {"log10_per_s_in_100_Pa_of_N2": {"ωB97M-V": -11.3, "PBE0-D3(BJ)": -9.8, "r²SCAN-D4": -7.5, "ωB97M(2)": -11.9, "CCSD(T)": -11.2}, "in_ωB97M-V": {"at_high_pressure": {"log10_per_s": -11.3, "Arrhenius_energy_kJ_per_mol": 336, "log10_of_the_prefactor_per_s": 19.3}, "log10_of_the_share_of_10_Pa_of_this_reactant_that_this_step_alone_would_split_at_equilibrium": -8.6}}}, {"reaction": "Al(CH3CH(CH2)CH3)Cl2 → AlCl2 + CH3CH(CH2)CH3", "how": "a ligand leaves the metal", "products_less_the_molecule": {"enthalpy_at_298_K_kJ_per_mol": {"ωB97M-V": 343.1, "PBE0-D3(BJ)": 319.3, "r²SCAN-D4": 304.9, "ωB97M(2)": 338.7, "CCSD(T)": 334.4}, "agreement": "They agree on its sign, and span 38 kJ/mol, or 11% of ωB97M-V's.", "the_same_in_plane_waves": {"rev-vdW-DF2": 310.1, "r²SCAN+rVV10": 305.0, "optB88-vdW": 309.5, "RPBE": 278.5}, "PBE0-D3(BJ)_entropy_at_298_K_and_1_bar_J_per_mol_K": 180}, "ceiling_on_the_forward_rate_at_300_°C": {"log10_per_s_in_100_Pa_of_N2": {"ωB97M-V": -11.8, "PBE0-D3(BJ)": -9.6, "r²SCAN-D4": -8.3, "ωB97M(2)": -11.4, "CCSD(T)": -11.0}, "in_ωB97M-V": {"at_high_pressure": {"log10_per_s": -11.8, "Arrhenius_energy_kJ_per_mol": 345, "log10_of_the_prefactor_per_s": 19.7}, "log10_of_the_share_of_10_Pa_of_this_reactant_that_this_step_alone_would_split_at_equilibrium": -8.8}}}, {"reaction": "Al(CH3CH(CH2)CH3)Cl2 → Al(CH3CH(CH2)CH3)Cl + Cl", "how": "a ligand leaves the metal", "products_less_the_molecule": {"enthalpy_at_298_K_kJ_per_mol": {"ωB97M-V": 504.1, "PBE0-D3(BJ)": 482.2, "r²SCAN-D4": 488.0, "ωB97M(2)": 496.8, "CCSD(T)": 493.3}, "agreement": "They agree on its sign, and span 22 kJ/mol, or 4% of ωB97M-V's.", "the_same_in_plane_waves": {"rev-vdW-DF2": 475.1, "r²SCAN+rVV10": 488.9, "optB88-vdW": 473.6, "RPBE": 452.6}, "spin–orbit_shift_within_those_kJ_per_mol (only degenerate radicals' and atoms' first-order lowering)": -3.7, "PBE0-D3(BJ)_entropy_at_298_K_and_1_bar_J_per_mol_K": 129}, "ceiling_on_the_forward_rate_at_300_°C": {"log10_per_s_in_100_Pa_of_N2": {"ωB97M-V": -29.3, "PBE0-D3(BJ)": -27.3, "r²SCAN-D4": -27.8, "ωB97M(2)": -28.6, "CCSD(T)": -28.3}, "in_ωB97M-V": {"at_high_pressure": {"log10_per_s": -29.3, "Arrhenius_energy_kJ_per_mol": 504, "log10_of_the_prefactor_per_s": 16.7}, "log10_of_the_share_of_10_Pa_of_this_reactant_that_this_step_alone_would_split_at_equilibrium": -17.5}}}], "these_channels_together": {"conditions": "10 Pa of the vapour in 100 Pa of N2. In ωB97M-V at 300 °C the fastest is Al(CH3CH(CH2)CH3)Cl2 → AlHCl2 + CH3C(CH2)CH3, which has the rate of its saddle. It's for single molecules, with no oligomer counted.", "fastest_of_them_at_300_°C": "the same in every method", "log10_of_the_forward_rate_per_s": {"100 °C": {"ωB97M-V": -4.9, "PBE0-D3(BJ)": -3.9, "r²SCAN-D4": -2.3, "ωB97M(2)": -5.5, "CCSD(T)": -5.6}, "200 °C": {"ωB97M-V": -1.2, "PBE0-D3(BJ)": -0.5, "r²SCAN-D4": 0.8, "ωB97M(2)": -1.7, "CCSD(T)": -1.8}, "300 °C": {"ωB97M-V": 1.2, "PBE0-D3(BJ)": 1.8, "r²SCAN-D4": 2.9, "ωB97M(2)": 0.8, "CCSD(T)": 0.7}, "400 °C": {"ωB97M-V": 2.9, "PBE0-D3(BJ)": 3.4, "r²SCAN-D4": 4.3, "ωB97M(2)": 2.6, "CCSD(T)": 2.5}}, "spread_across_methods_in_powers_of_ten": {"100 °C": 3.3, "200 °C": 2.6, "300 °C": 2.2, "400 °C": 1.8}, "°C_at_which_the_forward_rate_reaches_0.01_per_s": {"ωB97M-V": 175, "PBE0-D3(BJ)": 150, "r²SCAN-D4": 110, "ωB97M(2)": 190, "CCSD(T)": 195}, "°C_at_which_Al(CH3CH(CH2)CH3)Cl2 → AlHCl2 + CH3C(CH2)CH3_alone_would_split_1%_of_10_Pa_of_its_reactant_at_equilibrium": {"ωB97M-V": 95, "PBE0-D3(BJ)": 125, "r²SCAN-D4": 95, "ωB97M(2)": 95, "CCSD(T)": 80}}, "species": [{"species": "Al(CH3CH(CH2)CH3)Cl2", "spin_in_ωB97M-V": "singlet", "in_PBE0-D3(BJ)": {"ligands": [{"ligand": "CH3CH(CH2)CH3", "count": 1, "distances_Å": {"Al–C": [1.938]}, "summed_bond_order": 0.82, "intrinsic_charge_e": -0.31}, {"ligand": "Cl", "count": 2, "distances_Å": {"Al–Cl": [2.091]}, "summed_bond_order": 0.96, "intrinsic_charge_e": -0.36}], "centre's_charge_e": {"intrinsic": 1.05, "Bader": 2.33}, "dipole_moment_D": 2.51, "highest_filled_level_eV": -8.23, "orbital_gap_eV": 7.39, "zero_point_energy_kJ_per_mol": 326.7, "entropy_at_298_K_J_per_mol_K": 423, "atoms_Å": "Al 0.000 0.000 0.000; C -1.372 -1.071 0.852; H -2.012 -0.408 1.445; H -2.019 -1.520 0.091; C -0.763 -2.155 1.748; H -0.184 -2.837 1.115; C 0.191 -1.537 2.760; H -0.327 -0.806 3.388; H 1.029 -1.023 2.271; H 0.631 -2.290 3.416; C -1.844 -2.965 2.449; H -1.412 -3.759 3.063; H -2.441 -2.323 3.103; H -2.521 -3.426 1.728; Cl -0.036 2.091 -0.032; Cl 1.624 -0.918 -0.951"}}, {"species": "AlCl2", "spin_in_ωB97M-V": "doublet", "in_PBE0-D3(BJ)": {"ligands": [{"ligand": "Cl", "count": 2, "distances_Å": {"Al–Cl": [2.101]}, "summed_bond_order": 1.0, "intrinsic_charge_e": -0.36}], "centre's_charge_e": {"intrinsic": 0.72, "Bader": 1.63}, "atoms_Å": "Al 0.000 0.000 0.000; Cl 0.982 0.994 1.569; Cl 0.280 -2.070 -0.223"}}, {"species": "CH3CH(CH2)CH3", "spin_in_ωB97M-V": "doublet", "in_PBE0-D3(BJ)": {"bond_lengths_Å": {"C–H": [1.08, 1.09, 1.1], "C–C": [1.48, 1.52]}, "atoms_Å": "C 0.000 0.000 0.000; H -0.539 0.512 0.787; H -0.554 -0.681 -0.634; C 1.479 0.079 -0.081; H 1.898 -0.704 0.575; C 1.981 -0.205 -1.493; H 1.623 0.559 -2.188; H 3.072 -0.210 -1.528; H 1.628 -1.175 -1.850; C 1.999 1.418 0.432; H 3.091 1.441 0.431; H 1.659 1.609 1.452; H 1.643 2.235 -0.199"}}, {"species": "Al(CH3CH(CH2)CH3)Cl", "spin_in_ωB97M-V": "doublet", "in_PBE0-D3(BJ)": {"ligands": [{"ligand": "CH3CH(CH2)CH3", "count": 1, "distances_Å": {"Al–C": [1.984]}, "summed_bond_order": 0.86, "intrinsic_charge_e": -0.29}, {"ligand": "Cl", "count": 1, "distances_Å": {"Al–Cl": [2.126]}, "summed_bond_order": 0.99, "intrinsic_charge_e": -0.38}], "centre's_charge_e": {"intrinsic": 0.67, "Bader": 1.51}, "atoms_Å": "Al 0.000 0.000 0.000; C 0.804 -0.651 -1.693; H 1.593 0.074 -1.931; H 1.317 -1.583 -1.426; C -0.143 -0.852 -2.869; H 0.446 -1.210 -3.724; C -1.191 -1.910 -2.559; H -1.828 -1.587 -1.727; H -1.841 -2.093 -3.417; H -0.730 -2.859 -2.276; C -0.798 0.457 -3.280; H -1.439 0.327 -4.154; H -1.426 0.844 -2.468; H -0.053 1.220 -3.517; Cl 1.400 0.262 1.579"}}, {"species": "Cl", "spin_in_ωB97M-V": "doublet"}, {"species": "Al(CH3CHCH2)Cl2", "spin_in_ωB97M-V": "doublet", "in_PBE0-D3(BJ)": {"ligands": [{"ligand": "CH3CHCH2", "count": 1, "distances_Å": {"Al–C": [2.006, 2.126]}, "summed_bond_order": 0.98, "intrinsic_charge_e": -0.27}, {"ligand": "Cl", "count": 2, "distances_Å": {"Al–Cl": [2.093]}, "summed_bond_order": 0.93, "intrinsic_charge_e": -0.37}], "centre's_charge_e": {"intrinsic": 1.01, "Bader": 2.34}, "atoms_Å": "Al 0.000 0.000 0.000; C -0.572 -1.194 -1.506; H -0.052 -0.986 -2.437; H -0.569 -2.233 -1.188; C -1.727 -0.379 -1.181; H -2.464 -0.812 -0.509; C -2.180 0.734 -2.070; H -2.785 0.334 -2.893; H -2.790 1.463 -1.536; H -1.335 1.262 -2.518; Cl 1.010 1.785 -0.419; Cl -0.016 -0.747 1.954"}}, {"species": "CH3", "spin_in_ωB97M-V": "doublet", "in_PBE0-D3(BJ)": {"bond_lengths_Å": {"C–H": [1.08]}, "atoms_Å": "C 0.000 0.000 0.000; H 0.208 0.568 0.894; H -0.318 -1.029 0.076; H 0.110 0.460 -0.970"}}, {"species": "AlHCl2", "spin_in_ωB97M-V": "singlet", "in_PBE0-D3(BJ)": {"ligands": [{"ligand": "Cl", "count": 2, "distances_Å": {"Al–Cl": [2.081]}, "summed_bond_order": 0.97, "intrinsic_charge_e": -0.36}, {"ligand": "H", "count": 1, "distances_Å": {"Al–H": [1.561]}, "summed_bond_order": 0.88, "intrinsic_charge_e": -0.23}], "centre's_charge_e": {"intrinsic": 0.96, "Bader": 2.33}, "atoms_Å": "Al 0.000 0.000 0.000; Cl 1.600 0.679 -1.145; Cl 0.069 -1.948 0.728; H -1.218 0.928 0.305"}}, {"species": "CH3C(CH2)CH3", "spin_in_ωB97M-V": "singlet", "in_PBE0-D3(BJ)": {"bond_lengths_Å": {"C–H": [1.08, 1.09], "C–C": [1.33, 1.5]}, "atoms_Å": "C 0.000 0.000 0.000; H -0.482 0.463 -0.853; H 0.556 0.648 0.667; C -0.087 -1.308 0.218; C 0.572 -1.965 1.389; H 1.279 -2.731 1.056; H -0.168 -2.475 2.014; H 1.108 -1.246 2.008; C -0.849 -2.218 -0.691; H -1.301 -1.676 -1.521; H -1.642 -2.738 -0.144; H -0.194 -2.993 -1.101"}}, {"species": "Al(CH3)Cl2", "spin_in_ωB97M-V": "singlet", "in_PBE0-D3(BJ)": {"ligands": [{"ligand": "CH3", "count": 1, "distances_Å": {"Al–C": [1.927]}, "summed_bond_order": 0.84, "intrinsic_charge_e": -0.35}, {"ligand": "Cl", "count": 2, "distances_Å": {"Al–Cl": [2.09]}, "summed_bond_order": 0.95, "intrinsic_charge_e": -0.37}], "centre's_charge_e": {"intrinsic": 1.09, "Bader": 2.35}, "atoms_Å": "Al 0.000 0.000 0.000; C -1.250 -0.469 1.389; H -1.910 -1.269 1.043; H -1.883 0.382 1.645; H -0.740 -0.816 2.289; Cl -0.608 1.071 -1.688; Cl 2.016 -0.542 0.087"}}, {"species": "CH3CHCH2", "spin_in_ωB97M-V": "singlet", "in_PBE0-D3(BJ)": {"bond_lengths_Å": {"C–H": [1.08, 1.09], "C–C": [1.32, 1.49]}, "atoms_Å": "C 0.000 0.000 0.000; H 0.525 0.502 0.806; H -0.525 0.626 -0.711; C 0.003 -1.321 -0.107; H -0.538 -1.779 -0.932; C 0.697 -2.253 0.824; H 1.432 -2.864 0.292; H 1.212 -1.713 1.619; H -0.012 -2.948 1.284"}}], "relaxed_again_in_plane_waves": {"method": "From the same search, relaxed in rev-vdW-DF2 with the spin held, and with vibrations by finite differences. Its entropy is harmonic, at 1 bar, with softer modes raised to 50 cm⁻¹.", "species": [{"species": "Al(CH3CH(CH2)CH3)Cl2", "in_rev-vdW-DF2": {"spin": "singlet", "entropy_at_298_K_J_per_mol_K": 428, "wavenumbers_cm⁻¹_(imaginary_as_negative)": "14 56 69 136 174 205 234 260 292 376 396 454 559 664 683 802 900 930 938 994 1056 1144 1160 1186 1308 1312 1352 1370 1389 1429 1442 1450 1456 2907 2909 2916 2932 2956 2971 2996 3006 3008"}}]}, "run_times": ["search over shapes, conformers and spins, with the learned potential OrbMol-v2, 10 runs (3 to 16 atoms): 8 to 97 s each on 4 vCPUs (AMD EPYC, Intel Xeon).", "rev-vdW-DF2 relaxations and vibrations in plane waves, in the DFT code (16 atoms): 1,552 s on 8 vCPUs (AMD EPYC).", "single points in four functionals in plane waves, in the DFT code, 14 runs (1 to 16 atoms): 64 to 276 s each on 8 vCPUs (AMD EPYC).", "PBE0-D3(BJ) relaxations and vibrations, in the DFT code, 2 runs (15 to 16 atoms): 127 to 217 s each on 8 vCPUs (AMD EPYC).", "single points in four functionals, with PBE0's charges and bond orders, in the DFT code, 4 runs (15 to 16 atoms): 70 to 112 s each on 8 vCPUs (AMD EPYC).", "survey of the ways to fall apart, with the learned potential OrbMol-v2 (16 atoms): 90 s on 4 vCPUs (AMD EPYC).", "CCSD(T) in a triple-zeta basis, and MP2 in a quadruple-zeta one, in the DFT code, 5 runs (12 to 16 atoms): 126 to 414 s each on 16 vCPUs (AMD EPYC).", "PBE0-D3(BJ) relaxations and vibrations, in the DFT code, 9 runs (1 to 13 atoms): 5 to 215 s each on 4 vCPUs (AMD EPYC).", "single points in four functionals, with PBE0's charges and bond orders, in the DFT code, 9 runs (1 to 13 atoms): 4 to 84 s each on 4 vCPUs (AMD EPYC).", "CCSD(T) in a triple-zeta basis, and MP2 in a quadruple-zeta one, in the DFT code, 4 runs (1 to 4 atoms): 3 to 10 s each on 4 vCPUs (AMD EPYC).", "CCSD(T) in a triple-zeta basis, and MP2 in a quadruple-zeta one, in the DFT code, 4 runs (7 to 13 atoms): 7 to 86 s each on 8 vCPUs (AMD EPYC).", "search for a saddle point, with the learned potential OrbMol-v2, 4 runs (16 atoms): 179 to 240 s each on 4 vCPUs (AMD EPYC).", "PBE0-D3(BJ) saddle search and vibrations, in the DFT code, 2 runs (16 atoms): 104 to 114 s each on 8 vCPUs (AMD EPYC)."]}